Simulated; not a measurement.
{"material": "amorphous ZrSiO₄", "defect": "Bi in place of Zr", "method": "These results are calculated by density functional theory, in the hybrid HSE06 unless a key names another functional. The film is modelled by 6 periodic cells, with no surface, which were chosen from 8 for a low energy, a wide gap and few dangling bonds. First the learned potential PET-MAD-S 1.6 quenched them from the melt at about 70 K/ps, with springs to keep hot anions from pairing. r²SCAN then aged each by keeping whichever of over 100 local disturbances lowered it, and r²SCAN+rVV10 relaxed it to zero stress. Plain r²SCAN then relaxed its atoms once more. Each site is a random Zr atom of a cell. The film only relaxes about the defect, and isn't melted or annealed with it, so an impurity that was there during growth may be bonded otherwise. Our plane-wave PAW DFT code relaxed each charge at fixed volume and spin, first in r²SCAN (500 eV) from distorted starts and from the neighbouring charges' structures, and then in HSE06 (450 eV) from the best of those, and at some sites also from the bond that two holes make in the cell with nothing added, at Γ. Spin–orbit coupling and zero-point motion are left out. Charged cells have Kumagai and Oba's correction, and vertical levels that of Gake et al., both in our own code, with the film's dielectric constants from perturbation theory in r²SCAN, at Γ in one to three of its cells. A carrier that is trapped away from the defect gets a point charge of its own, even in a neutral cell. Where such a neutral has one pair and no spin, the defect's point charge is shifted by the dipole of the ions' moves. With a distant carrier the correction is rough, and can be off by more than the error stated below.", "known_error": "In our tests, mostly on vacancies, H and main-group guests in oxides and nitrides, a site's thermodynamic level in HSE06 moved by 0.05 eV in VASP at the same structures (root mean square), by 0.2 in a cell four times as large, and by 0.2 with 60% more starts, which moved a mean of six sites by 0.1. Most hardly moved, and a few by 1 eV or more. Those starts moved HSE06's vertical levels by 0.4 eV, and formation energies in both HSE06 and r²SCAN by 0.2, apart from two sites in Si₃N₄. Where we compared them, HSE06's gaps of such cells lay from about 1.5 eV under measured ones (SiO₂ and AlN) to about 1 over (Nb₂O₅), so whether a level near an edge is in a real film's gap isn't settled.", "check_against_measurements": "In HSE06, eleven vertical levels in amorphous oxides were 0.9 eV from measured absorption, photoemission and detrapping energies (root mean square), which misses our bar of 0.6, though an absorption also has the attraction that these leave out. The error in a change was 1.2 eV, against 2.1 for predicting none. HSE06's thermodynamic levels in two silicate glasses failed against redox potentials in melts: under 80% of pairs were in order, and changes were worse than predicting none. A melt compensates each charge and these cells don't, and the errors follow the defect's charge, by about 1 eV for each unit.", "definitions": "A level is the Fermi level at which two relaxed charges are equal in energy, whatever barrier lies between them. A vertical level keeps the atoms of its first charge, and has no attraction between electron and hole. Each method's edges are its own highest filled and lowest empty levels of the same cell with nothing added. They can be tail states, and they and the film's own traps can lie on the miscoordinated atoms that a fast quench leaves. U is the level at which a charge gains an electron less that at which it loses one. It is given only at sites where every carrier is on or beside the defect, and the spin on the Bi changes in both steps with no bond between anions made or broken, so its mean needn't be the difference of the mean levels. A carrier counts as spread if under about half of it lies in a sphere of 15 atoms' volume. So small a cell can't hold a shallow, hydrogen-like state. A state with no unpaired electron is spin-restricted. Each method has its own state of each charge, which is the lowest that it found before any correction, except that one with a spread carrier has to be 0.7 eV lower to count, and one with a carrier trapped elsewhere 0.5 eV. Charges that weren't tried can be lower, as the film itself can trap further carriers. A bond is any contact within 0.45 Å of the covalent radii's sum that no third atom bridges at over 80°. But two cations, or two anions, that have two N or O neighbours in common count as bonded only if they share a filled orbital near the gap. Formation energies have the Fermi level at the method's own valence edge, and exchange atoms with rhombohedral Bi and ω-Zr. They leave out what the glass itself gained, where undoing the defect shows a gain. If the Bi held all the change, its formal valence would be the charge plus 4. An atom's spin or share is that in its Voronoi cell. Where a state lists contacts between the film's cations, two that have an N or O neighbour in common appear only if they share a filled orbital near the gap. A real bond can be missing from that list.", "charges_tried": ["+1", "0", "−1", "−2"], "site": "2 of 6", "place_angstrom": [3.47, 3.27, 2.59], "bonds_of_the_Zr_that_was_there_in_r2scan": "O at 1.97, O at 2.19, O at 2.21, O at 2.23, O at 2.24, O at 2.28, O at 2.31 Å", "the_host_cells_atoms_by_number_of_bonds_in_r2scan": {"O": {"2": 32, "3": 39, "4": 1}, "Si": {"4": 18}, "Zr": {"5": 3, "6": 7, "7": 8}}, "structure_before_relaxing_made_from_the_r2scan_host": {"lattice_angstrom": [[11.028, 0.114, 0.381], [0.112, 11.26, 0.017], [0.367, 0.01, 11.612]], "positions_angstrom": {"O1": [5.9, 6.84, 2.68], "O2": [11.51, 11.15, 10.94], "O3": [-0.08, 6.08, 7.48], "O4": [7.45, 10.49, 5.19], "O5": [1.99, 9.55, 8.91], "O6": [4.42, 2.88, 4.65], "O7": [8.17, 1.47, 6.29], "O8": [6.18, 8.03, 11.2], "O9": [11.1, 9.07, 1.96], "O10": [3.85, 5.33, 5.72], "O11": [1.14, 10.84, 6.61], "O12": [5.14, 4.31, 2.47], "O13": [6.89, -0.25, 10.3], "O14": [5.23, 5.64, 10.82], "O15": [6.33, 10.91, 7.71], "O16": [4.76, 4.67, 8.41], "O17": [9.39, 10.22, 3.48], "O18": [1.28, 6.15, 5.4], "O19": [2.7, 10.31, 11.41], "O20": [9.18, 3.65, 7.45], "O21": [5.06, 1.32, 9.52], "O22": [7.92, 8.37, 1.56], "O23": [2.5, 5.04, 3.43], "O24": [4.96, 10.0, 1.11], "O25": [2.21, 4.19, 0.99], "O26": [0.69, 2.37, -0.25], "O27": [0.73, 9.95, 4.07], "O28": [0.64, 6.53, 1.48], "O29": [8.57, 1.56, 2.5], "O30": [10.12, 5.06, 4.32], "O31": [0.73, 7.97, 10.87], "O32": [3.21, 3.15, 10.12], "O33": [4.71, 0.4, 5.49], "O34": [3.58, 7.67, 10.35], "O35": [8.69, 6.06, 6.06], "O36": [5.48, 9.4, 3.85], "O37": [2.67, 9.38, 2.21], "O38": [9.8, 10.63, 6.08], "O39": [6.49, 1.42, 3.72], "O40": [2.38, 7.22, 7.5], "O41": [5.49, 8.11, 7.44], "O42": [6.31, 1.74, 0.93], "O43": [1.35, 2.84, 3.07], "O44": [0.28, 8.41, 6.22], "O45": [6.96, 8.01, 5.37], "O46": [8.93, 7.3, 3.62], "O47": [3.3, 7.43, 4.28], "O48": [8.22, 8.9, 7.86], "O49": [6.65, 3.68, 10.05], "O50": [3.56, 2.24, 7.54], "O51": [9.72, -0.35, 8.96], "O52": [9.34, 9.4, 11.16], "O53": [7.37, 5.11, 3.98], "O54": [0.77, 3.35, 5.64], "O55": [2.47, 0.75, 9.19], "O56": [6.58, 3.38, 6.86], "O57": [9.16, 0.73, 11.39], "O58": [6.99, 6.0, 8.78], "O59": [2.14, 1.23, 4.93], "O60": [10.07, 3.92, 1.77], "O61": [9.07, 3.21, 11.47], "O62": [11.26, 11.65, 2.22], "O63": [9.76, 5.94, 11.79], "O64": [7.19, 10.71, 2.08], "O65": [4.05, 1.13, 2.92], "O66": [3.71, 9.79, 6.68], "O67": [3.67, 7.16, 1.07], "O68": [7.88, 1.68, 8.68], "O69": [7.44, 4.88, 1.45], "O70": [4.62, 10.0, 9.46], "O71": [3.1, 1.89, 0.81], "O72": [10.48, 1.61, 4.68], "Si73": [2.78, 5.98, 4.74], "Si74": [9.98, 10.76, 10.54], "Si75": [8.7, 5.94, 4.43], "Si76": [4.84, 7.13, 11.24], "Si77": [7.92, 2.66, 7.37], "Si78": [7.03, 1.06, 2.18], "Si79": [4.93, 1.39, 4.27], "Si80": [2.52, 2.94, 11.58], "Si81": [6.42, 5.31, 2.64], "Si82": [0.9, 2.18, 4.51], "Si83": [8.86, 4.54, 0.78], "Si84": [5.93, 5.01, 9.49], "Si85": [1.97, 10.68, 10.0], "Si86": [0.98, 7.07, 6.77], "Si87": [5.77, 11.04, 9.24], "Si88": [3.6, 1.94, 9.15], "Si89": [0.27, 9.91, 5.64], "Si90": [10.96, 10.26, 3.03], "Zr91": [4.66, 3.81, 6.65], "Zr92": [7.49, 2.06, 10.69], "Zr93": [2.79, 0.36, 6.58], "Zr94": [4.33, 8.17, 2.81], "Zr95": [1.81, 8.16, 0.52], "Zr96": [3.41, 11.06, 1.43], "Zr97": [10.44, 4.83, 6.52], "Zr98": [10.13, 1.74, 1.04], "Zr99": [8.72, 0.71, 4.54], "Zr100": [6.85, 9.54, 0.31], "Zr101": [7.64, 8.94, 3.62], "Zr102": [0.59, 4.82, 2.38], "Zr103": [3.64, 8.48, 8.39], "Zr104": [9.83, 7.77, 0.8], "Zr105": [5.68, 9.64, 5.95], "Zr106": [8.45, 10.87, 7.6], "Zr107": [7.38, 7.28, 7.28], "Bi108": [3.47, 3.27, 2.59]}}, "gap_in_hse06_ev": 5.5, "gap_in_r2scan_ev": 4.24, "levels": [{"charges": "+1/0", "above_valence_edge_in_hse06_ev": 1.62, "below_conduction_edge_in_hse06_ev": 3.87, "above_valence_edge_in_r2scan_ev": 0.63, "notes_on_hse06": ["Here a carrier lies mainly on the film's atoms beyond the defect's first neighbours at charge +1 and 0, in a trap that the film has anyway or that the defect made."]}, {"charges": "0/−1", "above_valence_edge_in_hse06_ev": 1.09, "below_conduction_edge_in_hse06_ev": 4.4, "above_valence_edge_in_r2scan_ev": 0.39, "notes_on_hse06": ["Here a carrier lies mainly on the film's atoms beyond the defect's first neighbours at charge 0, in a trap that the film has anyway or that the defect made."]}, {"charges": "−1/−2", "above_valence_edge_in_hse06_ev": 4.87, "below_conduction_edge_in_hse06_ev": 0.63, "above_valence_edge_in_r2scan_ev": 3.97}, {"charges": "+1/−1", "above_valence_edge_in_hse06_ev": 1.36, "below_conduction_edge_in_hse06_ev": 4.14, "above_valence_edge_in_r2scan_ev": 0.51, "notes_on_hse06": ["Here a carrier lies mainly on the film's atoms beyond the defect's first neighbours at charge +1, in a trap that the film has anyway or that the defect made."]}], "vertical_levels": [{"from_charge": "−2", "to_charge": "−1", "above_valence_edge_in_hse06_ev": 2.87, "below_conduction_edge_in_hse06_ev": 2.63}], "states_in_hse06": [{"charge": "+1", "unpaired_electrons": 0, "carriers": "some trapped elsewhere in the film", "lowest_of_the_charges_tried_at_fermi_levels": "below 1.36 eV", "formation_energy_in_r2scan_ev": 7.44, "correction_included_in_hse06_ev": 0.25, "bonds_of_the_added_Bi": "O at 2.14, O at 2.19, O at 2.31, O at 2.45 Å", "new_bonds_between_anions": ["O28–O31 at 1.43 Å"], "trapped_pairs": [{"what": "two holes, in a new bond", "mainly_on": [{"atom": "O28", "from_the_added_atom_angstrom": 4.4, "bonds": "O at 1.43, Zr at 2.12, Zr at 2.25 Å"}, {"atom": "O31", "from_the_added_atom_angstrom": 5.1, "bonds": "O at 1.43, Zr at 2.10, Zr at 2.27 Å"}]}], "other_minima": [{"uncorrected_energy_over_this_in_hse06_ev": 0.29, "unpaired_electrons": 0}, {"uncorrected_energy_over_this_in_hse06_ev": 0.82, "unpaired_electrons": 2}], "unpaired_electrons_tried_in_either_method": [0, 2], "starts": {"HSE06": 3, "r²SCAN": 16}, "largest_force_ev_per_angstrom": 0.026, "relaxed_positions_of_atoms_that_moved_over_0.15_angstrom": {"O1": [6.37, 7.27, 2.65], "O2": [11.54, 11.31, 10.95], "O4": [7.37, 10.49, 5.03], "O5": [1.92, 9.4, 9.15], "O8": [6.3, 8.17, 11.24], "O9": [11.27, 9.02, 1.89], "O10": [3.64, 5.17, 5.79], "O12": [4.99, 5.32, 3.0], "O13": [6.93, -0.21, 10.14], "O14": [5.41, 5.74, 10.75], "O18": [1.17, 6.17, 5.53], "O20": [9.1, 3.72, 7.3], "O22": [8.04, 8.69, 1.41], "O23": [2.3, 5.14, 3.46], "O24": [4.96, 10.43, 0.7], "O25": [2.05, 4.18, 0.91], "O26": [0.49, 2.44, -0.23], "O28": [0.47, 6.43, 1.36], "O30": [10.24, 5.17, 4.3], "O31": [1.1, 6.84, 11.63], "O34": [3.72, 7.77, 10.39], "O35": [8.93, 6.34, 6.01], "O36": [5.32, 9.33, 3.87], "O37": [2.91, 9.23, 2.16], "O46": [9.07, 7.39, 3.38], "O47": [3.26, 7.38, 4.47], "O52": [10.02, 9.06, 11.06], "O53": [7.53, 5.35, 4.05], "O57": [9.08, 0.33, 11.51], "O58": [7.04, 5.96, 8.62], "O60": [9.87, 3.82, 1.89], "O61": [8.96, 3.11, 11.55], "O63": [9.5, 5.91, 12.03], "O64": [7.0, 10.72, 2.21], "O65": [4.15, 0.96, 2.95], "O67": [3.85, 7.17, 1.05], "O69": [7.21, 4.72, 1.6], "O71": [2.88, 1.68, 0.61], "Si73": [2.63, 5.95, 4.85], "Si74": [10.12, 10.58, 10.58], "Si75": [8.91, 6.14, 4.39], "Si76": [5.02, 7.21, 11.22], "Si80": [2.38, 2.88, 11.56], "Si81": [6.56, 5.64, 2.78], "Si83": [8.67, 4.43, 0.91], "Si86": [0.93, 7.08, 6.92], "Zr94": [4.35, 7.89, 2.98], "Zr95": [2.12, 8.32, 0.5], "Zr98": [10.09, 1.54, 1.01], "Zr100": [6.78, 9.83, 0.27], "Zr102": [0.5, 4.54, 2.33], "Zr104": [9.72, 7.71, 1.03], "Bi108": [3.69, 3.66, 2.65]}}, {"charge": "0", "unpaired_electrons": 1, "carriers": "some trapped elsewhere in the film", "formation_energy_in_r2scan_ev": 8.07, "correction_included_in_hse06_ev": 0.08, "bonds_of_the_added_Bi": "O at 2.08, O at 2.21, O at 2.34, O at 2.44, O at 2.57 Å", "atoms_with_most_spin": [{"atom": "O4", "spin": 0.54, "from_the_added_atom_angstrom": 6.2, "bonds": "Zr at 2.12, Zr at 2.23, Zr at 2.34, Zr at 2.68 Å"}, {"atom": "O45", "spin": 0.45, "from_the_added_atom_angstrom": 6.6, "bonds": "Zr at 2.14, Zr at 2.17, Zr at 2.18 Å"}], "other_minima": [{"uncorrected_energy_over_this_in_hse06_ev": 2.95, "unpaired_electrons": 1}], "unpaired_electrons_tried_in_either_method": [1], "starts": {"HSE06": 3, "r²SCAN": 20}, "largest_force_ev_per_angstrom": 0.04, "relaxed_positions_of_atoms_that_moved_over_0.15_angstrom": {"O1": [6.23, 7.26, 2.81], "O12": [5.15, 4.95, 2.79], "O22": [8.05, 8.41, 1.45], "O23": [2.41, 5.18, 3.38], "O25": [2.02, 4.13, 0.87], "O26": [0.52, 2.37, -0.33], "O35": [8.79, 6.25, 6.15], "O39": [6.45, 1.27, 3.74], "O43": [1.2, 2.94, 3.1], "O45": [7.21, 8.33, 5.47], "O46": [9.0, 7.44, 3.66], "O48": [8.23, 8.94, 8.08], "O53": [7.46, 5.34, 4.11], "O61": [8.94, 3.25, 11.56], "O65": [4.05, 0.83, 2.93], "O69": [7.45, 5.06, 1.56], "O71": [2.91, 1.62, 0.55], "Si75": [8.83, 6.12, 4.52], "Si80": [2.4, 2.84, 11.52], "Si81": [6.56, 5.65, 2.78], "Zr101": [7.59, 8.94, 3.45], "Zr107": [7.44, 7.36, 7.4], "Bi108": [3.65, 3.52, 2.59]}}, {"charge": "−1", "unpaired_electrons": 0, "carriers": "on or beside the defect", "lowest_of_the_charges_tried_at_fermi_levels": "above 1.36 eV and below 4.87 eV", "formation_energy_in_r2scan_ev": 8.46, "correction_included_in_hse06_ev": 0.07, "bonds_of_the_added_Bi": "O at 2.08, O at 2.20, O at 2.34, O at 2.45, O at 2.58 Å", "other_minima": [{"uncorrected_energy_over_this_in_hse06_ev": 0.15, "unpaired_electrons": 0}, {"uncorrected_energy_over_this_in_hse06_ev": 0.47, "unpaired_electrons": 0}], "unpaired_electrons_tried_in_either_method": [0, 2], "starts": {"HSE06": 3, "r²SCAN": 23}, "largest_force_ev_per_angstrom": 0.014, "relaxed_positions_of_atoms_that_moved_over_0.15_angstrom": {"O1": [6.23, 7.25, 2.77], "O12": [5.16, 4.92, 2.8], "O22": [8.08, 8.44, 1.52], "O25": [2.03, 4.13, 0.87], "O26": [0.51, 2.37, -0.33], "O35": [8.82, 6.18, 6.15], "O43": [1.19, 2.91, 3.08], "O46": [9.03, 7.46, 3.73], "O53": [7.51, 5.31, 4.06], "O65": [4.06, 0.83, 2.92], "O69": [7.43, 5.06, 1.52], "O71": [2.91, 1.62, 0.55], "Si75": [8.85, 6.09, 4.52], "Si80": [2.4, 2.83, 11.52], "Si81": [6.57, 5.64, 2.76], "Bi108": [3.65, 3.51, 2.59]}}, {"charge": "−2", "unpaired_electrons": 1, "carriers": "on or beside the defect", "lowest_of_the_charges_tried_at_fermi_levels": "above 4.87 eV", "formation_energy_in_r2scan_ev": 12.43, "correction_included_in_hse06_ev": 0.45, "bonds_of_the_added_Bi": "O at 2.10, O at 2.47, O at 2.56 Å", "atoms_with_most_spin": [{"atom": "Bi108", "spin": 0.67}], "other_minima": [{"uncorrected_energy_over_this_in_hse06_ev": 0.09, "unpaired_electrons": 1}], "unpaired_electrons_tried_in_either_method": [1], "starts": {"HSE06": 2, "r²SCAN": 19}, "largest_force_ev_per_angstrom": 0.044, "relaxed_positions_of_atoms_that_moved_over_0.15_angstrom": {"O1": [6.28, 7.23, 2.82], "O3": [0.09, 5.92, 7.62], "O6": [4.47, 2.73, 4.81], "O8": [6.31, 8.05, 11.11], "O12": [5.29, 4.87, 2.98], "O13": [6.8, -0.09, 10.33], "O16": [4.66, 4.46, 8.43], "O18": [1.36, 6.17, 5.53], "O19": [2.68, 10.17, 11.36], "O21": [4.89, 1.38, 9.36], "O22": [7.98, 8.56, 1.51], "O25": [2.12, 4.04, 0.82], "O26": [0.44, 2.18, 0.02], "O27": [0.65, 9.59, 4.18], "O28": [0.97, 6.54, 1.4], "O30": [10.34, 5.27, 4.37], "O32": [2.78, 3.04, 9.98], "O33": [4.63, 0.28, 5.4], "O35": [8.95, 6.27, 6.16], "O37": [2.66, 9.22, 2.18], "O40": [2.51, 7.13, 7.63], "O42": [6.37, 2.02, 1.01], "O43": [0.94, 2.74, 2.87], "O44": [0.29, 8.33, 6.5], "O46": [9.07, 7.53, 3.72], "O50": [3.35, 2.19, 7.43], "O51": [9.72, -0.17, 9.0], "O52": [9.28, 9.52, 11.05], "O53": [7.64, 5.34, 4.11], "O54": [0.71, 3.25, 5.54], "O55": [2.38, 0.62, 9.08], "O58": [6.9, 5.89, 8.58], "O59": [2.05, 1.16, 4.75], "O60": [10.02, 4.1, 1.89], "O61": [9.0, 3.58, 11.36], "O62": [11.63, 11.43, 2.46], "O63": [9.8, 6.12, 11.88], "O64": [7.13, 10.83, 2.02], "O65": [4.08, 0.79, 2.86], "O67": [3.91, 7.11, 1.07], "O69": [7.48, 5.07, 1.56], "O71": [2.97, 1.55, 0.42], "O72": [10.41, 1.51, 4.5], "Si74": [9.96, 10.95, 10.6], "Si75": [8.97, 6.17, 4.53], "Si79": [4.83, 1.32, 4.17], "Si80": [2.32, 2.72, 11.52], "Si81": [6.67, 5.64, 2.85], "Si82": [0.82, 2.12, 4.4], "Si83": [8.89, 4.72, 0.83], "Si84": [5.87, 4.92, 9.38], "Si86": [1.09, 6.99, 6.95], "Si88": [3.39, 1.89, 9.04], "Si89": [0.21, 9.75, 5.75], "Si90": [11.01, 10.08, 3.13], "Zr92": [7.72, 2.22, 10.72], "Zr98": [10.54, 1.93, 2.07], "Zr99": [8.59, 0.6, 4.57], "Zr102": [0.82, 4.87, 2.3], "Zr104": [9.82, 8.01, 0.63], "Bi108": [4.42, 3.57, 1.58]}}]}